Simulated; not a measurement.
{"film": "amorphous InGaZnO₄", "defect": "an oxygen vacancy", "method": "Plane-wave PAW DFT in VASP 6.6.1, with the potentials In_d, Ga_d_GW, Zn, O and H, at 450 eV, in a periodic amorphous cell of about 72 metal atoms, made self-consistent at the one k-point (¼, ¼, ¼). Each run begins with a rough one in PBEsol, which in a charged cell gives a BRMIX warning, as it starts from neutral atoms. Every run is a single point at a structure that r²SCAN relaxed in our DFT code, in a cell that a learned potential had quenched. A defect's structure is a minimum from a search about one site. It needn't be the lowest there, nor its charge the stable one. The cell has one defect for about 100 O, and a uniform background cancels any charge. Its O are matched to the perfect film's by the least movement, which also names any vacant site, and a distance from the defect is from the nearest of that site and its H. The O K edge is the absorption of X-rays by one O's 1s electron, in the dipole approximation, as the mean of three polarisations. The cell is made self-consistent, without spin, with a whole 1s electron or half of one taken from that O and from the cell, in the meta-GGA r²SCAN or LAK. With that density held, the empty levels are found at four special k-points. A line's energy is its level, plus the cost in total energy of the whole hole in the same functional, plus one constant for each method, which puts crystalline ZnO's highest peak at 537.6 eV, the median of seven published spectra, which span 1.1 eV. Lines are Gaussians, 1 eV wide at half height, and there are no vibrations or excitations of a second electron. Everything is for 528 to 548 eV. The edge is where the cross-section first reaches 0.25 Mb, the mean energy is weighted by it, and a peak is a maximum that stands out by 3% of the highest. An initial-state shift is the depth of r²SCAN's 1s level with no hole, less the mean in the perfect cell. For that, the levels of the half of the atoms that lie furthest from the defect are aligned with the perfect cell's. The O is the hydroxyl's, or at a vacancy the one within 4 Å whose level the vacancy changes most, up or down. It's compared with the O at the same site of the perfect film. A film's spectrum would be the mean over all its O. The initial-state shifts aren't corrected for the charged defect's periodic images or background. In, Ga and Zn count as bonded to O within 2.65, 2.35 and 2.5 Å, and to H within 2.45, 2.2 and 2.25, and H to O within 1.3.", "film's_making": "The film is modelled by 8 cubic, periodic and stoichiometric cells of 168 atoms, with no surface and no hydrogen of their own. A learned potential cooled each from a melt, at 10 K/ps from 1,900 to 700 K, at no pressure. r²SCAN relaxed the cells to zero pressure, though a cube keeps a shear stress of about 1 GPa, and aged them: it put a vacancy (neutral, and +2) or a proton at each O, or a hydride beside each metal atom, relaxed, undid that and relaxed again, and kept any form that was over 0.04 eV lower with no O–O or metal–metal bond. A wider search can still find lower ones. A sputtered or ALD film isn't made so, and its structure may differ.", "known_errors": "At three sites in r²SCAN with a whole hole, a 3×3×3 mesh in place of the four k-points changed the cross-section by 1% on average, and moved the edge and peaks by at most 0.1 eV, though a faint peak can come or go. No larger cell was tried, and no second code has repeated a spectrum.", "lab_check": "Six measured peaks of crystalline β-Ga₂O₃, In₂O₃ and Mg(OH)₂ were compared with our nearest ones. On the scale that we had fixed beforehand, from the highest peaks of ZnO and MgO, r²SCAN's with a whole hole were 1.0 eV off on average, or 30% of the peaks' spacing, which misses our bar of 15%. That matched different peaks of MgO, so after seeing the spectra we set the scale here on ZnO alone. On it the miss is 0.5 eV (15%) with a whole hole in either functional, which is no fresh test. Half a hole does as well on the oxides, but gives no separate first peak in the hydroxide. The heights weren't checked, and we found no measured spectrum of a film like these or of a defect.", "series": "O K edges: oxygen vacancies in amorphous InGaZnO₄", "cell": {"name": "cell 8, site 121", "atoms_with_no_defect": "In24 Ga24 Zn24 O96", "side_Å": 12.92, "film's_density_g/cm³": 5.84}, "charge": "+2", "metals_about_the_vacant_site_in_the_perfect_film": "GaZn2", "atoms_within_4_Å_of_the_defect_or_described_below,_by_their_numbers_in_this_cell,_xyz_in_Å": "the vacant site: 0.00 0.00 0.00; Zn 63: -1.10 -0.80 -1.68; O 139: 2.38 0.36 -0.66; Ga 27: 2.24 0.02 1.11; O 75: -2.11 0.90 -1.20; O 84: -1.53 -2.17 -0.31; Zn 70: -1.88 1.99 0.42; O 94: 1.42 1.54 1.87; O 121: 0.61 -1.43 -2.45; O 85: 1.89 -1.64 1.65; Ga 29: 2.08 -0.47 -2.31; O 95: -3.17 0.10 1.07; O 73: -1.57 1.93 2.36; Ga 25: -2.93 -1.68 0.73; Zn 66: 0.10 1.22 3.28; O 97: -0.73 1.21 -3.62; Zn 57: 1.10 -1.69 3.39; Ga 44: 3.08 2.02 -1.43; O 76: 1.73 3.26 -1.47; O 123: -1.16 3.80 0.17", "about_this_form": ["A wider search in r²SCAN has since found a lower form at this site and charge."], "O": "atom 75", "is": "the most changed O within 4 Å", "neighbours_(and_how_many_O_each_metal_has)": "Zn at 1.96 Å (4 O), Zn at 2.03 Å (4 O), In at 2.19 Å (6 O), In at 2.23 Å (6 O)", "from_the_defect_Å": 2.58, "in_the_perfect_film": "Zn at 1.96 Å (4 O), In at 2.10 Å (6 O), In at 2.11 Å (6 O), Zn at 2.25 Å (5 O)", "moved_from_there_Å": 0.23, "initial-state_shift_in_r²SCAN_eV": 0.15, "of_which_the_change_from_the_perfect_film_eV": 0.67, "absorption_in_the_perfect_film": {"cross-section_in_Mb_at_every_0.5_eV_from_528_eV": {"r²SCAN, whole hole": "0.00 0.00 0.00 0.00 0.02 0.05 0.12 0.24 0.43 0.71 0.91 0.97 0.92 0.80 0.70 0.57 0.47 0.41 0.41 0.53 0.67 0.71 0.69 0.67 0.66 0.61 0.60 0.64 0.63 0.54 0.43 0.38 0.39 0.44 0.45 0.43 0.44 0.45 0.42 0.37 0.31", "r²SCAN, half a hole": "0.00 0.00 0.00 0.01 0.04 0.09 0.16 0.28 0.45 0.67 0.91 1.02 0.99 0.99 0.89 0.69 0.55 0.45 0.46 0.60 0.76 0.82 0.80 0.77 0.73 0.70 0.71 0.77 0.77 0.67 0.56 0.50 0.52 0.52 0.52 0.54 0.54 0.52 0.47 0.40 0.34", "LAK, whole hole": "0.00 0.00 0.00 0.00 0.02 0.06 0.13 0.26 0.47 0.74 0.93 0.97 0.87 0.76 0.64 0.51 0.43 0.38 0.39 0.51 0.64 0.68 0.66 0.64 0.63 0.59 0.58 0.62 0.61 0.52 0.41 0.37 0.38 0.43 0.43 0.42 0.43 0.44 0.41 0.36 0.31"}, "peaks_in_eV_(and_Mb)": {"r²SCAN, whole hole": "533.5 (0.97), 538.4 (0.71), 541.7 (0.64), 544.7 (0.45)", "r²SCAN, half a hole": "533.5 (1.02), 538.6 (0.82), 541.7 (0.79), 545.8 (0.54)", "LAK, whole hole": "533.4 (0.98), 538.5 (0.68), 541.7 (0.62), 546.3 (0.44)"}, "edge_eV": {"r²SCAN, whole hole": 531.55, "r²SCAN, half a hole": 531.39, "LAK, whole hole": 531.47}, "mean_energy_eV": {"r²SCAN, whole hole": 538.81, "r²SCAN, half a hole": 538.95, "LAK, whole hole": 538.76}}, "absorption_with_the_defect": {"cross-section_in_Mb_at_every_0.5_eV_from_528_eV": {"r²SCAN, whole hole": "0.00 0.00 0.00 0.00 0.00 0.01 0.05 0.14 0.34 0.68 1.10 1.35 1.28 1.03 0.72 0.54 0.48 0.47 0.46 0.50 0.60 0.63 0.58 0.53 0.46 0.41 0.41 0.47 0.57 0.61 0.53 0.43 0.40 0.41 0.41 0.39 0.37 0.37 0.38 0.39 0.40", "r²SCAN, half a hole": "0.00 0.00 0.00 0.00 0.01 0.04 0.10 0.20 0.37 0.60 0.96 1.30 1.40 1.23 0.99 0.76 0.65 0.61 0.56 0.62 0.75 0.76 0.71 0.64 0.54 0.49 0.48 0.56 0.70 0.71 0.59 0.52 0.50 0.50 0.47 0.44 0.43 0.43 0.44 0.46 0.47", "LAK, whole hole": "0.00 0.00 0.00 0.00 0.00 0.02 0.06 0.18 0.45 0.81 1.13 1.28 1.16 0.90 0.64 0.50 0.46 0.45 0.45 0.49 0.58 0.60 0.55 0.51 0.44 0.40 0.41 0.46 0.55 0.58 0.51 0.42 0.39 0.40 0.40 0.38 0.35 0.35 0.36 0.38 0.41"}, "peaks_in_eV_(and_Mb)": {"r²SCAN, whole hole": "533.6 (1.36), 538.3 (0.64), 542.4 (0.62)", "r²SCAN, half a hole": "533.9 (1.40), 538.2 (0.77), 542.3 (0.72)", "LAK, whole hole": "533.5 (1.28), 538.3 (0.61), 542.3 (0.58)"}, "edge_eV": {"r²SCAN, whole hole": 531.82, "r²SCAN, half a hole": 531.66, "LAK, whole hole": 531.65}, "mean_energy_eV": {"r²SCAN, whole hole": 538.51, "r²SCAN, half a hole": 538.64, "LAK, whole hole": 538.43}}, "change_from_the_perfect_film_eV": {"edge": {"r²SCAN, whole hole": 0.27, "r²SCAN, half a hole": 0.28, "LAK, whole hole": 0.18}, "mean energy": {"r²SCAN, whole hole": -0.3, "r²SCAN, half a hole": -0.31, "LAK, whole hole": -0.33}}, "run_times": ["r²SCAN ground state, with core levels and field gradients, in VASP, 2 runs (167 to 168 atoms): 492 to 637 s each on 16 vCPUs (AMD EPYC).", "r²SCAN single point with a core hole, and its absorption at that density, in VASP, 2 runs (167 to 168 atoms): 1,529 to 1,893 s each on 16 vCPUs (AMD EPYC).", "r²SCAN single point with half a core hole, and its absorption at that density, in VASP, 2 runs (167 to 168 atoms): 1,680 to 1,915 s each on 16 vCPUs (AMD EPYC, Intel Xeon).", "LAK single point with a core hole, and its absorption at that density, in VASP, 2 runs (167 to 168 atoms): 2,156 to 2,410 s each on 16 vCPUs (AMD EPYC, Intel Xeon).", "LAK ground state, with core levels and field gradients, in VASP, 2 runs (167 to 168 atoms): 1,035 to 1,145 s each on 16 vCPUs (AMD EPYC)."]}